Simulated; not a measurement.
{"material": "CoZn₁₃", "family": "alloyed compounds of solder joints and wire bonds", "design": {"compound": "CoZn13", "pad_additive": "none", "pad_percent": 20, "solder_additive": "none", "solder_percent": 50}, "formula": "CoZn13", "started_from": "a measured structure of the plain compound (Brown, Acta Crystallographica 15, 608, 1962; Crystallography Open Database 2310277)", "space_group_of_that_start": "C2/m", "method": "r²SCAN, at 0 K, with the cell and atoms relaxed and without spin–orbit coupling", "check_against_measurements": {"summary": "For plain compounds the change of volume passed its check against diffraction, where differences between two missed by 1.6 percentage points (root mean square, 106 crystals), or 2.1 for those of Fe and Co (19). So did an additive's effect on it in alloys without Fe or Co, missing by 0.8 in 10 series. The heat was compared with calorimetry on 52 crystals, and on 11 additions, whose effects it missed by 3.7 kJ for each mole of atoms, against a bar of 2.5, and the energy above rivals is unchecked.", "properties": {"change of volume": {"bar": "missed, with an error in an additive's effect of 1.01 percentage points in alloys with Fe or Co, the only ones that missed, against a bar of 1 and 1.7 for predicting no change", "least_change_taken_as_resolved": "2.2 percentage points"}, "heat of reaction": {"bar": "missed, with an error in a change of 11 kJ for each mole of atoms, against a bar of 8 and 27 for predicting no change", "least_change_taken_as_resolved": "11.1 kJ/mol of atoms"}}}, "warnings": "The compound is in the lowest of the ordered structures that were tried, which isn't always the one that is known, and it may form only when hot or under pressure. Most measured compounds of Cu, Ni, Fe and Co give out more heat than is calculated, so a positive heat needn't mean that one doesn't form. The rivals are the elements and a list of binary compounds, calculated in the same way, with no solid solutions or ternary compounds. Phonons aren't tested.", "volume_change_on_forming_from_the_solid_elements_percent": -2.44, "heat_of_formation_kJ_per_mole_of_atoms": -4.71, "energy_above_its_rivals_kJ_per_mole_of_atoms": -1.58, "rivals_lowest_mixture_by_shares_of_the_atoms": {"Zn": 0.536, "Co2Zn11": 0.464}, "largest_move_of_an_atom_on_relaxing_angstrom": 0.05, "largest_strain_of_the_cells_shape_percent": 1.2, "passes_the_test_of_stability": true, "test_of_stability": "On relaxing, no atom moves by over 0.6 Å and the cell's shape strains by at most 12%. The crystal also lies at most 5 kJ for each mole of atoms above its rivals, or, if the compound without additives already lies above its own rivals, at most 5 kJ more than that.", "volume_cubic_angstrom_per_atom": 13.812, "density_g_per_cm3": 7.805, "structure_before_relaxing": {"cell_angstrom": [[5.4235, -3.7675, 0.0], [5.4235, 3.7675, 0.0], [-0.9286, 0.0, 4.9049]], "symbols": ["Co", "Zn", "Zn", "Zn", "Zn", "Zn", "Zn", "Zn", "Zn", "Zn", "Zn", "Zn", "Zn", "Zn"], "fractional_positions": [[0.0, 0.0, 0.0], [0.0, 0.0, 0.5], [0.219, 0.219, 0.861], [0.781, 0.781, 0.139], [0.389, 0.389, 0.57], [0.611, 0.611, 0.43], [0.7805, 0.3755, 0.822], [0.2195, 0.6245, 0.178], [0.6245, 0.2195, 0.178], [0.3755, 0.7805, 0.822], [-0.0, 0.353, 0.3], [-0.0, 0.647, 0.7], [0.647, -0.0, 0.7], [0.353, -0.0, 0.3]]}, "structure_after_relaxing": {"cell_angstrom": [[5.2966, -3.7229, -0.0202], [5.2966, 3.7229, -0.0202], [-0.9244, 0.0, 4.9065]], "symbols": ["Co", "Zn", "Zn", "Zn", "Zn", "Zn", "Zn", "Zn", "Zn", "Zn", "Zn", "Zn", "Zn", "Zn"], "fractional_positions": [[0.0, 0.0, 0.0], [-0.0, -0.0, 0.5], [0.22184, 0.22184, 0.86968], [0.77816, 0.77816, 0.13032], [0.38667, 0.38667, 0.56616], [0.61333, 0.61333, 0.43384], [0.7832, 0.3699, 0.8168], [0.2168, 0.6301, 0.1832], [0.6301, 0.2168, 0.1832], [0.3699, 0.7832, 0.8168], [-0.00318, 0.3563, 0.29945], [0.00318, 0.6437, 0.70055], [0.6437, 0.00318, 0.70055], [0.3563, -0.00318, 0.29945]]}, "unused_percentage": "Where the design's additive is \"none\", nothing is added, and the percentage beside it has no effect.", "run_times": ["r²SCAN relaxation of the cell, 2 runs (14 atoms): 111 to 149 s each on 16 vCPUs (AMD EPYC).", "r²SCAN bands in the DFT code (14 atoms): 21 s on 16 vCPUs (AMD EPYC)."]}